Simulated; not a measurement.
{"formula": "TaI2Cl3", "space_group": "P-1", "property": "point defect", "of": {"defect": "interstitial H"}, "method": {"name": "DD-RSH-CAM supercell at one k-point, with the atoms held where r²SCAN+rVV10 left them after a search in PBEsol, and corrected for its size", "program": "VASP 6.6.1, with our DFT code for the band gap and the permittivities, and pydefect 0.10.1 for the correction"}, "notes": ["Charges from +1 to −1 were calculated, in a supercell of 48 atoms whose images lie 12.0 Å apart. There, at one mean-value k-point, away from Γ, VASP relaxed twelve defect structures with PBEsol, and then, with r²SCAN+rVV10, the best at each charge that the defect held. A relaxation stops, often at its first step in the second functional, once it is predicted to gain under 4 meV more in the first or 8 meV in the second, and that gain is counted. One that runs out of steps may have up to 50 meV left. The size correction (after Kumagai and Oba) uses a static permittivity of 4.9 to 8.1 by axis.", "Only its likeliest places were calculated, so a lower one may have been missed. Only the nearest neighbours are listed, so longer bonds may be left out.", "The remaining notes are on the crystal's structure and ground state.", "With spin–orbit coupling a gap in r²SCAN+rVV10 is usually too narrow, so it needn't be nearer the real one than the gap without."], "caution": "The crystal's structure or ground state is in some doubt; see the notes after the results.", "structure": {"cell": {"a": 6.223, "b": 6.971, "c": 10.429, "alpha": 109.41, "beta": 91.84, "gamma": 112.48}, "sites": [["Ta", "2i", 0.1092, 0.2384, 0.2195], ["I", "2i", 0.2911, 0.1741, 0.9622], ["I", "2i", 0.4962, 0.6072, 0.3456], ["Cl", "2i", 0.0983, 0.783, 0.6057], ["Cl", "2i", 0.0779, 0.5803, 0.8567], ["Cl", "2i", 0.2706, 0.0045, 0.2522]], "relaxed_in": "r²SCAN+rVV10", "starting_structure": "a calculated one from the Open Quantum Materials Database"}, "values": {"host_band_gap_eV": 3.34, "stable_charges": [1, 0, -1], "transition_levels": [{"charges": "+1/0", "above_valence_band_eV": 2.01, "below_conduction_band_eV": 1.32}, {"charges": "0/-1", "above_valence_band_eV": 2.85, "below_conduction_band_eV": 0.49}]}, "ground_state": {"method": "r²SCAN+rVV10", "program": "our DFT code", "energy_above_hull_meV_per_atom": 15, "magnetic_order": "none"}, "notes_on_the_results": {"notes": ["VASP then ran DD-RSH-CAM on four of the defect's structures and on the perfect cell, with the atoms held. Those are the states that were stable in r²SCAN or might become so, and the hybrid hasn't tested any other charge. The valence-band top is the perfect cell's highest level, moved by r²SCAN's step from its k-point to the true top, and the gap of 3.3 eV is DD-RSH-CAM's by our DFT code. These values leave out spin–orbit coupling, which narrows the ground state's gap by 0.23 eV. DD-RSH-CAM's share of exact exchange falls from 100% at short range to 23% at long range, which is the inverse of the crystal's electronic permittivity, and is half way between at 0.4 Å. Where a band edge is made of d levels whose shell isn't full, DD-RSH-CAM's gap can be far too wide: by 1 to 3 eV in the monoxides from MnO to NiO (Liu et al., 2020, J. Phys.: Condens. Matter 32, 015502). In our tests it is 0.7 eV too wide in TiO₂, whose shell is empty, and in LiCoO₂, whose cobalt has no moment, it is 6.5 eV where HSE06 gives 4.2.", "As the Fermi level rises through the gap, the defect's charge goes from +1 to 0, then −1. (+1/0) lies 2.01 eV above the valence-band top and 1.32 eV below the conduction-band bottom. (0/−1) lies 2.85 eV above the valence-band top and 0.49 eV below the conduction-band bottom.", "Counting from the valence-band top, the study from r²SCAN+rVV10's energies, in HSE06's gap of 2.4 eV, has (+1/0) at 1.46 eV; (0/−1) unsettled at 2.14 eV. That puts (+1/0) 0.98 eV below HSE06's conduction-band bottom. That study's energy at a charge of 0 isn't plain r²SCAN's, whose self-interaction tends to spread a carrier. The trapped electron's energy is taken from its orbital, as calculated in the same structure without that carrier.", "At a charge of +1, it has 1 Cl at 1.36 Å. At a charge of 0, with one unpaired electron and 84% of the atoms' spin on one Ta, it has 1 I at 1.65 Å. At a charge of −1, it has 2 Ta at 1.83 Å.", "With self-interaction taken out, the study in r²SCAN traps an electron 0.98 eV from the conduction-band bottom, at a charge of 0. Methods can differ by half an eV or more on such a carrier, even on one structure.", "The remaining notes are on the crystal's structure and ground state.", "The crystal's relaxation moved far from the starting structure.", "In our tests on crystals of molecules, so narrow a gap in r²SCAN+rVV10 was typically 25 to 40% narrower than HSE06's."], "on_the_method": {"known_error": "This sort of defect wasn't checked systematically, but donors' levels deeper than 0.1 eV were 0.4 eV from measured ones on average, and anion vacancies' 0.2 eV."}}, "run_times": {"this_property": ["Our DFT code, r²SCAN DFPT permittivity and Born charges with their ground state (12 atoms, 48 k-points, further k-points of its own for the field's response): 29 s on 16 vCPUs (Intel Xeon).", "Our DFT code, RPA@r²SCAN dielectric matrix at one q-point with its ground state (12 atoms, 4 k-points, 1,617 empty bands, 150 eV screening cutoff): 97 s on 16 vCPUs (Intel Xeon).", "Our DFT code, DD-RSH-CAM single point (12 atoms, 24 k-points): 2.6 min on 16 vCPUs (Intel Xeon).", "Our DFT code, DD-RSH-CAM's screened stand-in single point with band energies (12 atoms, 24 k-points, bands at 3 k-points): 2.1 min on 16 vCPUs (Intel Xeon).", "Our DFT code, r²SCAN single point (12 atoms, 24 k-points): 11 s on 4 vCPUs (Intel Xeon).", "Our DFT code, r²SCAN single point (12 atoms, 120 k-points): 15 s on 16 vCPUs (Intel Xeon).", "Our DFT code, r²SCAN single point with band energies, 2 runs (12 atoms, 24 k-points): 10 s (bands at 38 k-points) and 11 s (bands at 77 k-points) on 16 vCPUs (Intel Xeon).", "Our DFT code, r²SCAN single point with band energies, 2 runs (12 atoms): 17 s (24 k-points, bands at 15 k-points) and 36 s (60 k-points, bands at 4 k-points) on 4 vCPUs (Intel Xeon).", "Our DFT code, HSE06 single point with band energies (12 atoms, 24 k-points, bands at 3 k-points): 4.4 min on 16 vCPUs (Intel Xeon).", "Our DFT code, r²SCAN DFPT Γ-point phonons, permittivity and Born charges with their ground state (12 atoms, 48 k-points, further k-points of its own for the field's response): 78 s on 16 vCPUs (Intel Xeon).", "pydefect, finite-size charge corrections, 22 runs: 2 to 3 s each on 4 vCPUs, summing to 48 s.", "Its runs, timed or not, include those on the perfect crystal, and the semilocal search for the defect's structures."]}}